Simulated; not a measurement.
{"formula": "La2Ag3Sn2", "space_group": "C2/m", "property": "Mössbauer parameters", "of": {"nucleus": "119Sn"}, "method": {"name": "r²SCAN", "program": "dft", "known_error": "In our tests its isomer shifts missed 27 measured ones by 0.12 mm/s on average, and its splittings were typically a quarter off, and too large for tin(II)."}, "notes": ["The parameters are for atoms at rest. Velocities are for the γ ray of 23.87 keV. The splitting has the sign of eQVzz, for the excited level's tabulated quadrupole moment Q of −132 mb (Stone, IAEA, INDC(NDS)-0833, 2021).", "The isomer shift is against CaSnO₃ or SnO₂, from the density at the nucleus by a straight line that is fitted to the measured shifts of 27 sites. How well it ranks similar crystals hasn't been tested.", "Spin–orbit coupling is left out, which can move the gradients at and beside Sn. In our tests it moved some heavy elements' by next to nothing, and Bi's in Bi₂Se₃ by over half."], "structure": {"cell": {"a": 11.378, "b": 4.718, "c": 7.051, "beta": 110.22}, "sites": [["La", "4i", 0.3537, 0, 0.2516], ["Ag", "2a", 0, 0, 0], ["Ag", "4i", 0.0972, 0, 0.4233], ["Sn", "4i", 0.3535, 0, 0.7685]], "relaxed_in": "r²SCAN", "starting_structure": "a calculated one from the Alexandria database"}, "values": {"sites": {"Sn": {"isomer_shift_mm_per_s": 1.94, "quadrupole_splitting_mm_per_s": 1.44, "Vzz_1e21_V_per_m2": -16.0, "asymmetry": 0.72, "Vzz_axis": "at 58° to its shortest bond (to Ag)"}}}, "ground_state": {"method": "r²SCAN", "program": "dft", "energy_above_hull_meV_per_atom": 110, "magnetic_order": "none"}, "notes_on_the_results": {"notes": ["By Löwdin's projections, Sn's valence shell holds 1.48 s and 3.22 p electrons, of which the p orbital along the axis of Vzz holds 1.16 electrons, and the two across it 1.03 each on average. These counts move charge from anions to cations, so they compare only between sites with like neighbours, and to about 0.03 electron. In our tests an imbalance of under 0.2 electron followed the gradient poorly. In a few test crystals an s electron was worth about +3.6 mm/s of shift, and a p electron −0.4."]}, "run_times": {"this_property": ["r²SCAN single point with electric field gradients, 2 runs (7 atoms): 22 s (1,215 k-points) and 38 s (2,304 k-points) on 16 vCPUs (Intel Xeon).", "r²SCAN single point (7 atoms, 525 k-points): 15 s on 16 vCPUs (Intel Xeon).", "Together these used 20 vCPU-minutes."]}}